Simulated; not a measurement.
{"formula": "SrYNi2Ge4", "space_group": "Amm2", "property": "orbital make-up of the electronic states", "method": {"name": "r²SCAN, with Löwdin's projections of the states", "program": "our DFT code", "known_error": "In our tests on 61 crystals, our DFT code and VASP agreed within 0.05 eV on a centre and 1 point on a share nine times in ten, but another choice of orbitals often changes a share by 10 to 60% of itself, and typically moves a centre by 0.1 eV, or by 0.3 for an early metal's d and 0.7 for a metal's p."}, "notes": ["Our DFT code projects the states on free atoms' orbitals, made orthogonal by Löwdin's method, and our own script averages over energy, so counts and shares are approximate.", "A shell's centre is the mean energy of the middle 80% of its filled states, over all its element's atoms, and its marks are the means around their 10% and 90% points. Its count includes its share of the bonds, so a formally empty shell has one too.", "Energies are from the Fermi level, and states are counted down to −12 eV, or −17 for Y 4d, Ge 4s and Ge 4p. A shell may have gaps between its marks, so its centre is a mean and needn't be a level. Weight in a distant band can pull a mark far out, and the centre too.", "Densities of states are of both spins, and are converged to about 5%, except beside narrow peaks and in dips. Those at the Fermi level are averaged over about 0.1 eV, so beside a steep edge they take in its tail.", "The rest of the states lies in shells that aren't named, such as most elements' outer s, or in no orbital, as between the atoms. Most metals' empty p shells aren't projected on, so their neighbours' counts and shares take in part of that weight.", "The empty d shell of Sr is projected on for the shares, and not for the counts.", "The d shells of Sr and Y are wide enough to take in part of the neighbours' states, so their weight in the filled states and at the Fermi level can be too high."], "structure": {"cell": {"a": 4.129, "b": 4.238, "c": 16.995}, "sites": [["Sr", "2a", 0, 0, 0], ["Y", "2b", 0.5, 0, 0.2183], ["Ni", "2a", 0, 0, 0.7855], ["Ni", "2b", 0.5, 0, 0.4238], ["Ge", "2a", 0, 0, 0.3549], ["Ge", "2a", 0, 0, 0.6518], ["Ge", "2b", 0.5, 0, 0.566], ["Ge", "2b", 0.5, 0, 0.8545]], "relaxed_in": "r²SCAN", "starting_structure": "a calculated one from the Open Quantum Materials Database"}, "values": {"filled_shells": {"Y 4d": {"electrons_per_atom": 2.1, "centre_eV": -2.71, "lower_mark_eV": -8.6, "upper_mark_eV": -0.4}, "Ni 3d": {"electrons_per_atom": 8.9, "centre_eV": -2.22, "lower_mark_eV": -3.6, "upper_mark_eV": -1.1}, "Ge 4s": {"electrons_per_atom": 1.5, "centre_eV": -8.91, "lower_mark_eV": -11.1, "upper_mark_eV": -4.2}, "Ge 4p": {"electrons_per_atom": 3.1, "centre_eV": -3.21, "lower_mark_eV": -7.1, "upper_mark_eV": -0.8}}, "states_at_the_fermi_level_per_eV_per_atom": 0.37, "mean_states_per_eV_per_atom_in_ranges_from_the_fermi_level": {"−1.5 to 0 eV": 0.58, "−0.3 to 0 eV": 0.42, "0 to 0.3 eV": 0.37, "0 to 1.5 eV": 0.32}, "shares_at_the_fermi_level_percent": {"Ge 4p": 33, "Ni 3d": 32, "Y 4d": 15, "Sr 4d": 8, "Ge 4s": 6, "the rest": 5}, "states_at_the_fermi_level_per_eV_per_atom_of_its_element": {"Sr 4d": 0.25, "Y 4d": 0.46, "Ni 3d": 0.48, "Ge 4s": 0.047, "Ge 4p": 0.24}}, "ground_state": {"method": "r²SCAN", "program": "our DFT code", "energy_above_hull_meV_per_atom": 20, "magnetic_order": "none"}, "notes_on_the_results": {"notes": ["Within 1.5 eV of the Fermi level the density of states, per eV and atom and averaged over about 0.1 eV, is highest (0.95) at the lower end of that range. Within 1.5 eV of the Fermi level it is lowest (0.22) at +1.20 eV."]}, "run_times": {"this_property": ["Our DFT code, r²SCAN single point with density of states, 2 runs (8 atoms, 9×9×9 k-mesh, 16×16×16 k-mesh for the density of states): 68 to 71 s each on 16 vCPUs (AMD EPYC).", "Of these, the runs added for the analysis of the shells (methods run: r²SCAN) used 19 vCPU-minutes.", "Of these, the runs added for the analysis of the Fermi level (methods run: r²SCAN) used 18 vCPU-minutes.", "A calculation may also rest on runs that weren't added for it."]}}